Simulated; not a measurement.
{"title": "the first reaction of F• near the Si–Si back bond of (*Si)₂(*SiF)SiF, on Si(100)-(2×1), with one F on each dimer atom", "sort": "an etchant's first reaction at a bond", "process": "chemical etching, by neutral molecules or atoms in a vacuum, with no ions, light or solvent", "equation": "the surface + F(g) → F (on its neighbour Si41), with the surface's Si37–Si41 parted", "notation": "A star marks an atom that is bound to the rest of the solid, a dot a dangling bond, and (g) one molecule or atom in the gas.", "surface": "Si(100)-(2×1), with one F on each dimer atom.", "molecules": ["F, fluorine atom"], "method": {"slab": "The slab was cut from the bulk crystal, with 7 atomic layers and an H-capped back. The lowest 2 layers and their H are held. For this record DFT relaxed all but the 32 held atoms of the slab's 80 (Si₅₆H₁₆F₈), in a periodic cell of 10.87 by 10.87 Å at 90° (1.18 nm²) that is 25 Å high.", "dft": "Plane-wave PAW DFT, with a cutoff of 570 eV (around which the plane waves fade out), a 2×2 mesh of k-points shifted from Γ by 0.5 and 0.5 of a step, Gaussian smearing of 0.01 eV and a dipole correction. Each gas is one molecule in a box, at the same cutoff. Structures were converged on r²SCAN+rVV10's own forces, to 0.03 eV/Å unless a doubt says otherwise, by our optimiser, in which a learned potential only chooses the next point. Each energy is then a single point with a search for lower electronic states, magnetic ones included. The values in HSE06-D3(BJ), rev-vdW-DF2 and RPBE are such single points on r²SCAN+rVV10's structures, and not those methods' own minima or saddles. RPBE has no dispersion term, so can put a state that dispersion binds, as it does a large adsorbed molecule, far too high.", "search": "Paths were searched with the potential PET-MAD (PET-MAD-S 1.6, learned from r²SCAN without spin), with D3(BJ) added. From 3 choices of reacting atoms it relaxed 126 poses with the bonds half made, tried to climb from 8 of them to saddles, and drove the bonds from 10 other starts, and found 14 paths, repeats included. The choices were of these sorts: at the reacting atom; at its neighbour. One of the lowest paths was then tried in DFT. A lower path, or another reaction altogether, may exist. Any barrier between the gas and the path's start wasn't searched for in DFT. Beside those counts, a second search from 24 new starts, with another learned potential, offered DFT two further paths. Paths that begin after some other reaction were refused.", "clusters": "A value “on a cluster” is the slab's in HSE06-D3(BJ), plus the named method's less HSE06-D3(BJ)'s on H18FSi10, which is cut from each structure around the reacting atoms, with H on its 18 cut bonds. A gas is its own cluster. Those runs are the DFT code's, all-electron and scalar-relativistic, with the functionals in x2c-TZVPPall with added diffuse functions, and with no counterpoise correction. CCSD(T) is on restricted Hartree–Fock orbitals, with a frozen core and frozen natural orbitals, in x2c-TZVPPall, and MP2 adds the step to x2c-QZVPPall with diffuse functions, without extrapolating. Whatever the cluster leaves out, such as most of a molecule's binding by dispersion, stays the hybrid's. As a test of the cut, the change from r²SCAN+rVV10 to HSE06-D3(BJ) in the reaction energy differs by 0.05 eV between cluster and slab, or 1% of that value.", "zero_point_terms": "They are harmonic, from the vibrations of 6 atoms at and around the reacting bonds, with all the others held.", "warnings": "The optimiser's points go through the program's interface for dynamics, which can warn of a trajectory's energy whenever the search jumps to an unrelated structure. A real change of electronic state at a given structure shows against its single point, and is then listed as a doubt."}, "known_errors": ["For five abstractions of H from silanes and germane by H or Br atoms in the gas, whose measured activation energies are 0.03 to 0.22 eV, r²SCAN+rVV10 and HSE06-D3(BJ) gave no barrier, and CCSD(T) on r²SCAN+rVV10's paths was 67% too low, so all missed our mark. The highest step of one atom's removal didn't predict the measured activation energies of eight whole etches of Si and SiO₂, and missed our mark. Three of those, all by halogens or their atoms, had a stage for which no path to a stable product was found, and the other five were off by 0.8 eV on average (about 80%).", "In a random 44 steps with a whole barrier, a harder search from another seed moved that by a mean 0.04 eV (3%), and lowered no highest saddle by over 0.05 eV, but in two it found only a barrier 0.3 or 0.5 eV (5 or 48%) higher. Of eight with a partial or stray path, it lowered one by 1.05 eV (75% of those barriers' mean). Of 11 with no barrier, it gave a saddle in one. ", "Energies are electronic ones, extrapolated to no smearing, with no zero-point, thermal or entropy terms and no spin–orbit coupling. They hold for this slab and coverage, and the slab's size wasn't varied for this case.", "Only this bond was searched, so the etchant may react more easily at another. "], "doubts": ["Semilocal DFT spreads an unpaired electron too widely, which usually lowers a radical's barriers, and can remove them.", "Some of these results are doubtful; see the notes after them."], "reacting_bonds": {"mechanism_searched": "A search for the cleavage of just this bond found no path from the whole etchant and surface. So this one asked only for the radical's binding to either of its atoms, and the equation tells what followed. A further try then did find a path for that cleavage, which has a record of its own.", "how_the_search_began": "at its neighbour", "bonds_to_form": ["Si41–F81"]}, "outcome": "No barrier was found along this path. DFT followed it downhill to the reacted state. It starts 0.23 eV below the reactants apart, with the gas's nearest atom 3.0 Å from one of the surface's.", "values": [{"quantity": "barrier from the path's start to its end", "definition": "No saddle was found, in r²SCAN+rVV10. The other methods didn't test that.", "eV": {"r²SCAN+rVV10": 0.0}}, {"quantity": "reaction energy", "definition": "The energy of the path's end less that of the reactants apart. It's negative where the step releases energy. The product is the minimum in which this path ends, and may not be the lowest.", "eV": {"r²SCAN+rVV10": -3.38, "CCSD(T) on a cluster": -3.11, "HSE06-D3(BJ)": -3.13, "rev-vdW-DF2": -3.55, "RPBE": -3.03, "ωB97M-V on a cluster": -3.21}, "agreement": "The slab's 3 methods with dispersion agree on the sign, and span 0.42 eV, or 12% of r²SCAN+rVV10's value. RPBE, without dispersion, has the same sign as r²SCAN+rVV10.", "zero_point_term_to_add_eV": {"r²SCAN+rVV10": 0.05}}], "notes": ["HSE06-D3(BJ)'s values, and those on a cluster that build on them, are less sure, since the program warned of the path's end (dispersion reference change).", "rev-vdW-DF2's values are less sure, since the program warned of the path's end (changed spin)."], "states": {"about": "All of these are r²SCAN+rVV10's, unless a key names another method. An atom's number is its place in the cell, and a bonded neighbour is any atom within about 1.3 times the sum of the covalent radii, which at a saddle can be a mere contact. Energies count from the surface before the step, with any arriving gas far away. Bader's charges are left out where their basins were doubtful, and on a slab with covalent bonds between like atoms, where their signs can mislead. Löwdin's are on another scale, and are too positive by the electrons that their orbitals miss, as their mean shows. Atoms' moments are Hirshfeld's. A slab's gap and edges are those of the whole thin slab at its k-points, surface states and underside included, so they aren't the material's own. Those points omit Γ, so they can overstate even the slab's gap, and serve only to compare states. The dipole is the whole cell's, and is positive where its positive end is on top.", "in_order": [{"state": "the surface before the step", "is": "a minimum", "bonded_neighbours_Å": {"Si41": "Si50 2.35, Si49 2.35, Si37 2.36, Si34 2.37"}, "loewdin_charges_e": {"Si41": -0.06, "mean of all atoms": 0.04}, "gap_eV": {"r²SCAN+rVV10": 1.42, "HSE06-D3(BJ)": 1.88}, "band_edges_from_the_vacuum_eV": {"r²SCAN+rVV10": {"highest_filled": -6.74, "lowest_empty": -5.32}, "HSE06-D3(BJ)": {"highest_filled": -7.12, "lowest_empty": -5.24}}, "dipole_e_Å": -1.01}, {"state": "the arriving gas", "is": "an atom of F", "bonded_neighbours_Å": {"F81": "none"}, "loewdin_charges_e": {"F81": 0.0, "mean of all atoms": 0.0}, "moments_muB": {"molecule": 1.0, "F81": 1.0}}, {"state": "the path's start", "is": "no minimum, but the point from which DFT's free relaxation began, as the potential's search placed it", "energy_eV": -0.23, "lengths_Å": {"Si41–F81": 4.51}}, {"state": "the path's end", "is": "a minimum", "energy_eV": -3.38, "lengths_Å": {"Si41–F81": 1.64}, "bonded_neighbours_Å": {"Si41": "F81 1.64, Si50 2.37, Si49 2.37, Si34 2.40", "F81": "Si41 1.64"}, "loewdin_charges_e": {"Si41": 0.54, "F81": -0.48, "mean of all atoms": 0.05}, "moments_muB": {"cell": 1.0, "Si37": 0.4}, "gap_eV": {"r²SCAN+rVV10": 0.61, "HSE06-D3(BJ)": 0.93}, "dipole_e_Å": -1.15, "other_bonds_since_the_reactants": "Si37–Si41 parted"}]}, "structures": {"about": "Positions in Å of the reacting groups and the atoms that hold them, with the vacuum along +z. The minima and saddles are r²SCAN+rVV10's. The slab is periodic in its plane, so two bonded atoms may be printed a cell apart.", "the path's start": "Si34 2.73 8.15 12.48; Si37 5.44 5.44 12.27; Si41 4.14 6.74 13.76; Si49 3.23 4.92 14.96; Si50 5.96 7.65 14.96; F81 3.01 7.91 17.97", "the path's end": "Si34 2.74 8.13 12.47; Si37 5.46 5.41 12.25; Si41 3.80 7.08 14.35; Si49 3.20 4.87 14.99; Si50 6.01 7.67 14.99; F81 2.98 7.89 15.52"}, "notes_on_the_results": {"doubts": ["By the path's end, Si37–Si41 parted too. The search didn't ask for that, and the energies include it."]}, "run_times": ["search for the step's paths with the learned potential PET-MAD and D3(BJ), 2 runs (81 atoms): 1,372 to 1,786 s each on 16 vCPUs (AMD EPYC).", "starts for a second search with the learned potential PET-MAD and D3(BJ), 2 runs (81 atoms): 86 to 130 s each on 8 vCPUs (AMD EPYC).", "searches for saddles and their ends with a learned potential, and not DFT, 2 runs (81 atoms): 48 to 66 s each on one shared H100.", "single points on a second search's paths with the learned potential PET-MAD and D3(BJ), 2 runs (81 atoms): 31 to 56 s each on 4 vCPUs (AMD EPYC).", "r²SCAN+rVV10 relaxation, with the learned potential PET-MAD choosing the steps, 9 runs (80 to 81 atoms): 30 to 781 s each on 16 vCPUs (AMD EPYC, Intel Xeon).", "r²SCAN+rVV10 single point, with a search for lower electronic states, 13 runs (80 to 81 atoms): 48 to 1,503 s each on 16 vCPUs (AMD EPYC, Intel Xeon).", "r²SCAN+rVV10 relaxation of a molecule in the DFT code, with the learned potential PET-MAD choosing the steps (1 atoms): 19 s on 8 vCPUs (AMD EPYC).", "r²SCAN+rVV10 single point of a molecule in the DFT code, with a search for lower electronic states (1 atoms): 22 s on 8 vCPUs (AMD EPYC).", "r²SCAN+rVV10 search for saddles and their ends in the DFT code, with the learned potential PET-MAD choosing the steps, 2 runs (81 atoms): 844 to 1,651 s each on 16 vCPUs (AMD EPYC).", "search for the lowest product with the learned potential PET-MAD and D3(BJ) (81 atoms): 159 s on 16 vCPUs (AMD EPYC).", "rev-vdW-DF2 single point of a molecule in the DFT code, with a search for lower electronic states (1 atoms): 17 s on 8 vCPUs (AMD EPYC).", "RPBE single point of a molecule in the DFT code, with a search for lower electronic states (1 atoms): 8 s on 8 vCPUs (AMD EPYC).", "HSE06-D3(BJ) single point of a molecule in the DFT code, with a search for lower electronic states (1 atoms): 10 s on 8 vCPUs (AMD EPYC).", "rev-vdW-DF2 single point, with a search for lower electronic states, 4 runs (80 to 81 atoms): 40 to 160 s each on 16 vCPUs (AMD EPYC, Intel Xeon).", "RPBE single point, with a search for lower electronic states, 4 runs (80 to 81 atoms): 32 to 98 s each on 16 vCPUs (AMD EPYC, Intel Xeon).", "HSE06-D3(BJ) single point, with a search for lower electronic states (80 atoms): 18 s on one H200.", "HSE06-D3(BJ) single point, with a search for lower electronic states, 3 runs (81 atoms): 17 to 21 s each on one H100.", "r²SCAN+rVV10 force constants by finite differences in the DFT code, 5 runs (80 to 81 atoms): 225 to 1,083 s each on 16 vCPUs (AMD EPYC).", "r²SCAN+rVV10 force constants by finite differences in the DFT code (1 atoms): 24 s on 8 vCPUs (AMD EPYC).", "single points of a molecule or a capped cluster in HSE06-D3(BJ), ωB97M-V, r²SCAN+rVV10, in a triple-zeta basis, in the DFT code, 5 runs (1 to 29 atoms): 3 to 99 s each on 8 vCPUs (AMD EPYC, Intel Xeon).", "CCSD(T) of a molecule or a capped cluster in a triple-zeta basis, with MP2 in a quadruple-zeta one, in the DFT code, 4 runs (25 to 29 atoms): 208 to 2,944 s each on 32 vCPUs (AMD EPYC, Intel Xeon).", "CCSD(T) of a molecule or a capped cluster in a triple-zeta basis, with MP2 in a quadruple-zeta one, in the DFT code (1 atoms): 5 s on 8 vCPUs (AMD EPYC).", "search for open lines to the bond with the learned potential PET-MAD and D3(BJ) (81 atoms): 817 s on 16 vCPUs (AMD EPYC).", "r²SCAN+rVV10 search for a direct attack in the DFT code, with the learned potential PET-MAD choosing the steps, 6 runs (81 atoms): 1,409 to 8,689 s each on 16 vCPUs (AMD EPYC, Intel Xeon).", "first guesses at the step's saddles with the learned potential PET-MAD and D3(BJ) (81 atoms): 116 s on 16 vCPUs (AMD EPYC).", "relaxations with a learned potential, and not DFT (81 atoms): 17 s on one shared H100.", "checks of the proposed structures with the learned potential PET-MAD and D3(BJ) (81 atoms): 22 s on 8 vCPUs (AMD EPYC).", "search for an intact product with the learned potential PET-MAD and D3(BJ) (81 atoms): 258 s on 16 vCPUs (AMD EPYC)."]}